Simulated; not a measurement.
{"formula": "Sc5Si2Se2", "space_group": "Cmce", "property": "orbital make-up of the electronic states", "method": {"name": "r²SCAN, with Löwdin's projections of the states", "program": "our DFT code", "known_error": "In our tests on 61 crystals, our DFT code and VASP agreed within 0.05 eV on a centre and 1 point on a share nine times in ten, but another choice of orbitals often changes a share by 10 to 60% of itself, and typically moves a centre by 0.1 eV, or by 0.3 for an early metal's d and 0.7 for a metal's p."}, "notes": ["Our DFT code projects the states on free atoms' orbitals, made orthogonal by Löwdin's method, and our own script averages over energy, so counts and shares are approximate.", "A shell's centre is the mean energy of the middle 80% of its filled states, over all its element's atoms, and its marks are the means around their 10% and 90% points. Its count includes its share of the bonds, so a formally empty shell has one too.", "Energies are from the Fermi level, and states are counted down to −17 eV. A shell may have gaps between its marks, so its centre is a mean and needn't be a level. Weight in a distant band can pull a mark far out, and the centre too.", "Densities of states are of both spins, and are converged to about 5%, except beside narrow peaks and in dips. Those at the Fermi level are averaged over about 0.1 eV, so beside a steep edge they take in its tail.", "The rest of the states lies in shells that aren't named, such as most elements' outer s, or in no orbital, as between the atoms. Most metals' empty p shells aren't projected on, so their neighbours' counts and shares take in part of that weight.", "The d shell of Sc is wide enough to take in part of the neighbours' states, so its weight in the filled states and at the Fermi level can be too high.", "These states are calculated without spin–orbit coupling, which would split Se 4p."], "caution": "The crystal's structure or ground state is in some doubt; see the notes after the results.", "values": {"filled_shells": {"Sc 3d": {"electrons_per_atom": 2.0, "centre_eV": -2.23, "lower_mark_eV": -6.5, "upper_mark_eV": -0.2}, "Si 3p": {"electrons_per_atom": 3.3, "centre_eV": -2.93, "lower_mark_eV": -5.6, "upper_mark_eV": -1.7}, "Se 4p": {"electrons_per_atom": 4.7, "centre_eV": -5.0, "lower_mark_eV": -6.1, "upper_mark_eV": -3.5}}, "states_at_the_fermi_level_per_eV_per_atom": 0.57, "mean_states_per_eV_per_atom_in_ranges_from_the_fermi_level": {"−1.5 to 0 eV": 0.37, "−0.3 to 0 eV": 0.56, "0 to 0.3 eV": 0.64, "0 to 1.5 eV": 0.73}, "shares_at_the_fermi_level_percent": {"Sc 3d": 86, "Si 3p": 3, "Se 4p": 1, "the rest": 9}, "states_at_the_fermi_level_per_eV_per_atom_of_its_element": {"Sc 3d": 0.89, "Si 3p": 0.083, "Se 4p": 0.036}}, "structure": {"cell": {"a": 13.69, "b": 7.127, "c": 7.119}, "sites": [["Sc", "4a", 0, 0, 0], ["Sc", "16g", 0.1313, 0.1669, 0.3329], ["Si", "8f", 0, 0.127, 0.6258], ["Se", "8d", 0.2037, 0, 0]], "relaxed_in": "r²SCAN", "starting_structure": "a calculated one from the Alexandria database"}, "ground_state": {"method": "r²SCAN", "program": "our DFT code", "energy_above_hull_meV_per_atom": 34, "magnetic_order": "ferromagnetic"}, "notes_on_the_results": {"notes": ["Within 1.5 eV of the Fermi level the density of states, per eV and atom and averaged over about 0.1 eV, is highest (0.87) at +0.40 eV. Unaveraged, it is under 0.002, as in a gap or a very light band, from about −1.63 to −1.13 eV.", "The remaining notes are on the crystal's structure and ground state.", "DFT often gives a metal weak moments that the real one lacks, so this one's may not be real."]}, "run_times": {"this_property": ["Our DFT code, r²SCAN single point with density of states (18 atoms, 180 k-points, 1,089-point k-mesh for the density of states, spin-polarised): 92 s on 16 vCPUs (AMD EPYC)."]}}